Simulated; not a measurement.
{"formula": "Sr3GaAs3", "space_group": "Cmce", "property": "orbital make-up of the electronic states", "method": {"name": "r²SCAN+rVV10, with Löwdin's projections of the states", "program": "our DFT code", "known_error": "In our tests on 61 crystals, our DFT code and VASP agreed within 0.05 eV on a centre and 1 point on a share nine times in ten, but another choice of orbitals often changes a share by 10 to 60% of itself, and typically moves a centre by 0.1 eV, or by 0.3 for an early metal's d and 0.7 for a metal's p."}, "notes": ["Our DFT code projects the states on free atoms' orbitals, made orthogonal by Löwdin's method, and our own script averages over energy, so counts and shares are approximate.", "A shell's centre is the mean energy of the middle 80% of its filled states, over all its element's atoms, and its marks are the means around their 10% and 90% points. Its count includes its share of the bonds, so a formally empty shell has one too.", "Energies are from the valence-band top, and states are counted down to −17 eV. A shell may have gaps between its marks, so its centre is a mean and needn't be a level. Weight in a distant band can pull a mark far out, and the centre too.", "The shares of the highest filled and the lowest empty state are means over any states that are degenerate with them. Those within 0.3 eV can differ, since a flatter band nearby can outweigh that state.", "The rest of the states lies in shells that aren't named, such as most elements' outer s, or in no orbital, as between the atoms. Most metals' empty p shells aren't projected on, so their neighbours' counts and shares take in part of that weight.", "The empty d shell of Sr is projected on for the shares, and not for the counts.", "The d shell of Sr is wide enough to take in part of the neighbours' states, so its weight in the filled states can be too high."], "caution": "The crystal's structure or ground state is in some doubt; see the notes after the results.", "structure": {"cell": {"a": 19.212, "b": 6.515, "c": 12.693}, "sites": [["Sr", "8f", 0, 0.1833, 0.1473], ["Sr", "16g", 0.1761, 0.1935, 0.8698], ["Ga", "8d", 0.4133, 0, 0], ["As", "8f", 0, 0.2065, 0.3954], ["As", "16g", 0.1597, 0.2086, 0.6213]], "relaxed_in": "r²SCAN+rVV10", "starting_structure": "a calculated one from the Alexandria database"}, "values": {"filled_shells": {"Ga 4s": {"electrons_per_atom": 1.1, "centre_eV": -7.1, "lower_mark_eV": -11.4, "upper_mark_eV": -4.9}, "Ga 4p": {"electrons_per_atom": 2.0, "centre_eV": null, "lower_mark_eV": null, "upper_mark_eV": -1.8}, "As 4s": {"electrons_per_atom": 1.7, "centre_eV": -9.8, "lower_mark_eV": -11.0, "upper_mark_eV": -6.7}, "As 4p": {"electrons_per_atom": 4.5, "centre_eV": -1.55, "lower_mark_eV": -3.8, "upper_mark_eV": -0.5}}, "shares_within_0.3_eV_of_the_valence_band_top_percent": {"As 4p": 86, "Sr 4d": 10, "Ga 4p": 1, "the rest": 3}, "shares_within_0.3_eV_of_the_conduction_band_bottom_percent": {"Sr 4d": 63, "As 4p": 19, "Ga 4s": 10, "Ga 4p": 2, "As 4s": 1, "the rest": 6}, "shares_of_the_highest_filled_state_percent": {"As 4p": 91, "Sr 4d": 6, "As 4s": 1, "the rest": 3}, "shares_of_the_lowest_empty_state_percent": {"Sr 4d": 66, "As 4p": 17, "Ga 4s": 10, "As 4s": 1, "the rest": 6}}, "ground_state": {"method": "r²SCAN+rVV10", "program": "our DFT code", "energy_above_hull_meV_per_atom": 0, "magnetic_order": "none"}, "notes_on_the_results": {"notes": ["Part of Ga 4p lies far down, among the s bands, which pull its lower mark down to −10.1 eV, and can pull its centre too, which comes out at −4.71 eV, so neither is given as a value.", "The remaining notes are on the crystal's structure and ground state.", "At its size, the gap in r²SCAN+rVV10 is typically 20 to 40% too narrow, by our tests, and can be under half the real one."]}, "run_times": {"this_property": ["Our DFT code, r²SCAN+rVV10 single point with density of states, 2 runs (28 atoms, 75 k-points, 405-point k-mesh for the density of states): 95 s to 2.8 min each on 16 vCPUs (AMD EPYC).", "Of these, the runs added for the analysis of the shells (methods run: r²SCAN+rVV10) used 44 vCPU-minutes.", "Of these, the runs added for the analysis of the band edges (methods run: r²SCAN+rVV10) used 25 vCPU-minutes.", "A calculation may also rest on runs that weren't added for it."]}}